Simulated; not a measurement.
{"formula": "Pb2As2S5", "space_group": "P2_1", "property": "relaxed structure and formation energy", "method": {"name": "r²SCAN", "program": "dft", "known_error": "On compounds other than oxides and halides in our tests, it missed measured formation enthalpies by 0.06 eV per atom and volumes by 1.6% on average. Its competing phases and elements may have used any of our builds. Put on one zero, their energies agreed within 0.13 meV per atom in nine of ten, but about one magnetic run in fifty ended in another state."}, "notes": ["The values with spin–orbit coupling rest on a further run, with no atom moved. All the others leave it out. In our tests on four compounds of Pb, formation energies lay 0.12 eV per atom below measured enthalpies on average without the coupling, and 0.03 below with it.", "The hull is built from a list of measured and predicted phases of these elements, in the same method. Most of those were relaxed by a learned potential and then loosely by DFT, which in a few left the potential's cell as it was.", "Without spin–orbit coupling, which lowers free atoms of Tl, Pb, Bi and Po, the cohesive energy is too high.", "A label such as Pb1 counts that element's sites, in the structure's order.", "The formation energy is relative to fcc Pb, black As (not its usual form) and orthorhombic S₈.", "Our list of phases has no other structure of this formula, so none was compared.", "Without spin–orbit coupling, the gap in r²SCAN of a compound of Pb, Bi or Po can be far wider than the real one, as it is in PbTe and Bi₂Te₃.", "With spin–orbit coupling a gap in r²SCAN is usually too narrow, so it needn't be nearer the real one than the gap without."], "caution": "Some of these results are doubtful; see the notes after them.", "values": {"formation_energy_eV_per_atom": -0.398, "energy_above_hull_meV_per_atom": 0, "cohesive_energy_eV_per_atom": 3.3, "band_gap_eV": 1.94, "gap_is_direct": true, "least_direct_gap_eV": 1.94, "density_g_per_cm3": 5.38, "volume_Å3_per_atom": 24.86, "magnetic_order": "none", "formation_energy_with_spin_orbit_eV_per_atom": -0.343, "band_gap_with_spin_orbit_eV": 1.68, "least_direct_gap_with_spin_orbit_eV": 1.68, "dimensions_of_bonding": 3, "is_polar": true, "nearest_neighbours_Å": {"As–S": 2.18, "Pb–S": 2.7}, "neighbours": {"Pb1 and Pb7": "6 S at 2.88 to 3.39 Å [more S from 3.52 Å]", "Pb2": "7 S at 2.86 to 3.36 Å [1 more S at 3.58 Å]", "Pb3, Pb4 and Pb5": "6 S at 2.76 to 3.41 Å [more S from 3.58 Å]", "Pb6": "5 S at 2.70 to 3.28 Å [1 more S at 3.50 Å]", "Pb8": "7 S at 2.87 to 3.35 Å [1 more S at 3.50 Å]", "As1, As2, As3, As6 and As8": "3 S at 2.18 to 2.39 Å [AsS₃ trigonal pyramid]", "As4 and As5": "3 S at 2.24 to 2.37 Å [AsS₃ trigonal pyramid]", "As7": "3 S (1 at 2.20, 1 at 2.26 and 1 at 2.34 Å) [AsS₃ trigonal pyramid]", "S1, S3, S4, S7, S14, S19 and S20": "1 As at 2.21 to 2.33 Å and 3 Pb at 2.76 to 3.41 Å", "S2, S6, S9, S10, S13 and S16": "1 As at 2.18 to 2.26 Å and 2 Pb at 2.86 to 3.12 Å", "S5 and S8": "2 As at 2.30 to 2.37 Å (99 to 109° apart) and 2 Pb at 3.08 to 3.35 Å", "S11, S12 and S15": "2 As at 2.29 to 2.39 Å (96 to 105° apart) and 1 Pb at 3.09 to 3.14 Å", "S17": "1 As at 2.26 Å and 4 Pb at 2.95 to 3.35 Å", "S18": "5 Pb at 2.70 to 3.39 Å"}, "shortest_distances_of_other_pairs_Å": {"Pb–As": 3.68}, "lowest_mixture_of_other_formulas": [{"formula": "Pb9As4S15", "space_group": "R3m", "share_of_atoms": 0.691, "formation_energy_eV_per_atom": -0.497, "structure_is_from": "the Materials Project"}, {"formula": "As2S3", "space_group": "P2_1/c", "share_of_atoms": 0.309, "formation_energy_eV_per_atom": -0.168, "structure_is_from": "the Materials Project"}], "energy_above_that_mixture_meV_per_atom": -3}, "measured": ["Measured at an unlisted temperature: a = 7.900 Å, b = 25.740 Å, c = 8.370 Å and β = 90.35° (Ribár et al., Zeitschrift für Kristallographie 130, 15, 1969; COD 9008179). The relaxed volume is 5.2% larger. In the measured cell, the relaxed fractional coordinates put every atom within 0.30 Å of its measured place. One As atom's 3 nearest S in the measured crystal lie at a mean of 2.44 Å, and in the relaxed one the same atoms lie at a mean of 2.30 Å. Either the calculation or the measurement may be at fault, since published coordinates are often much less sure than the cell.", "Measured: band gap 1.64 eV (polycrystal).", "Measured: band gap 1.39 eV.", "Measured: density 5.53 g/cm³ (dufrenoysite, single crystal).", "Measured: density 5.549 g/cm³ (dufrénoysite, natural mineral, specific gravity).", "Measured: volume 23.64 Å³/atom (diffraction)."], "structure": {"cell": {"a": 8.118, "b": 25.995, "c": 8.482, "beta": 89.49}, "sites": [["Pb", "2a", 0.0399, 0, 0.3595], ["Pb", "2a", 0.0278, 0.9972, 0.8562], ["Pb", "2a", 0.1919, 0.2261, 0.38], ["Pb", "2a", 0.2164, 0.23, 0.9055], ["Pb", "2a", 0.3138, 0.377, 0.6402], ["Pb", "2a", 0.348, 0.7566, 0.8519], ["Pb", "2a", 0.447, 0.5988, 0.6016], ["Pb", "2a", 0.489, 0.5979, 0.0967], ["As", "2a", 0.0592, 0.6438, 0.3196], ["As", "2a", 0.0687, 0.6356, 0.8674], ["As", "2a", 0.1055, 0.8549, 0.5385], ["As", "2a", 0.1042, 0.8657, 0.1245], ["As", "2a", 0.292, 0.3465, 0.14], ["As", "2a", 0.3722, 0.7349, 0.379], ["As", "2a", 0.4326, 0.9619, 0.6129], ["As", "2a", 0.4408, 0.9523, 0.0478], ["S", "2a", 0.0472, 0.3031, 0.6151], ["S", "2a", 0.0623, 0.2981, 0.1424], ["S", "2a", 0.0775, 0.4166, 0.4051], ["S", "2a", 0.1069, 0.421, 0.8773], ["S", "2a", 0.083, 0.1134, 0.9023], ["S", "2a", 0.0976, 0.1116, 0.3186], ["S", "2a", 0.2155, 0.5751, 0.3566], ["S", "2a", 0.232, 0.6956, 0.1726], ["S", "2a", 0.2382, 0.6979, 0.5805], ["S", "2a", 0.2476, 0.5689, 0.869], ["S", "2a", 0.2527, 0.8994, 0.3344], ["S", "2a", 0.2543, 0.9035, 0.9129], ["S", "2a", 0.2573, 0.0294, 0.6174], ["S", "2a", 0.286, 0.022, 0.0953], ["S", "2a", 0.4105, 0.4829, 0.1658], ["S", "2a", 0.4015, 0.4872, 0.5787], ["S", "2a", 0.4004, 0.1852, 0.6337], ["S", "2a", 0.4181, 0.183, 0.1233], ["S", "2a", 0.4314, 0.312, 0.9231], ["S", "2a", 0.4348, 0.3078, 0.3454]], "relaxed_in": "r²SCAN", "before_relaxation": {"source": "a measured one from the Crystallography Open Database", "space_group": "P2_1", "cell": {"a": 7.9, "b": 25.74, "c": 8.37, "beta": 90.35}, "sites": [["Pb", "2a", 0.0142, 0, 0.3758], ["Pb", "2a", 0.0249, 0.9971, 0.8678], ["Pb", "2a", 0.1897, 0.2246, 0.3799], ["Pb", "2a", 0.2141, 0.2277, 0.8994], ["Pb", "2a", 0.3193, 0.3719, 0.6384], ["Pb", "2a", 0.3333, 0.7546, 0.8552], ["Pb", "2a", 0.4747, 0.594, 0.6241], ["Pb", "2a", 0.4847, 0.5947, 0.1181], ["As", "2a", 0.0433, 0.6422, 0.3313], ["As", "2a", 0.0552, 0.6341, 0.8667], ["As", "2a", 0.1163, 0.8514, 0.5499], ["As", "2a", 0.1163, 0.8622, 0.1252], ["As", "2a", 0.2987, 0.3526, 0.1391], ["As", "2a", 0.3644, 0.7339, 0.3801], ["As", "2a", 0.441, 0.9603, 0.6113], ["As", "2a", 0.4578, 0.951, 0.0586], ["S", "2a", 0.043, 0.2994, 0.615], ["S", "2a", 0.0616, 0.2972, 0.1326], ["S", "2a", 0.0752, 0.4132, 0.3967], ["S", "2a", 0.1049, 0.4183, 0.8755], ["S", "2a", 0.1061, 0.113, 0.8963], ["S", "2a", 0.1192, 0.1096, 0.322], ["S", "2a", 0.205, 0.5716, 0.369], ["S", "2a", 0.2218, 0.6922, 0.1813], ["S", "2a", 0.2259, 0.6954, 0.585], ["S", "2a", 0.2302, 0.5656, 0.8684], ["S", "2a", 0.2615, 0.8973, 0.3467], ["S", "2a", 0.2694, 0.9023, 0.9115], ["S", "2a", 0.2714, 0.0306, 0.6193], ["S", "2a", 0.3012, 0.0213, 0.1038], ["S", "2a", 0.392, 0.4815, 0.1663], ["S", "2a", 0.3926, 0.4846, 0.5875], ["S", "2a", 0.4053, 0.1813, 0.625], ["S", "2a", 0.4248, 0.1818, 0.1167], ["S", "2a", 0.44, 0.3077, 0.9091], ["S", "2a", 0.4488, 0.3062, 0.3535]]}}, "notes_on_the_results": {"notes": ["DFT reaches this structure both by itself and after a learned potential has taken the relaxation's first steps. No distortion of lower symmetry was looked for, except any that an order of spins or orbitals brings, so the crystal may be unstable against one.", "Its formula gives only the ratio of its atoms. Judged by their distances, some form As3S7, As4S9 and AsS3 groups.", "Its volume ends 5% larger than in the measured structure from which it began, which is beyond the usual error.", "Through its 5 to 7 S, each Pb shares edges with 2 to 5 Pb and 1 to 3 As, and corners with 2 to 6 Pb and 2 to 4 As. Through its 3 S, each As shares edges with 0 to 3 Pb, and corners with 1 to 6 Pb and 0 to 2 As (As–S–As 96 to 109°).", "The relaxed crystal is itself among the listed phases, one from the Materials Project, and the Materials Project or the COD lists a sample in its space group.", "No moments survive from a start with parallel spins.", "The band gap is direct, at a point near k = (0.25, 0, 0). The valence bands are as high at the zone-boundary point k = (0.5, 0, 0), to within 0.01 eV. Here k is in the reciprocal axes of the conventional cell.", "Its band edges weren't searched for again with spin–orbit coupling, so its gap with that may be too wide."]}, "run_times": {"relaxation_and_ground_state": ["The learned potential PET-MAD, first guess at the structure, which DFT may not use (72 atoms): 22 s on 4 vCPUs (Intel Xeon).", "r²SCAN single point, 3 runs (72 atoms, 9 k-points): from 51 s (spin-polarised) to 78 s on 16 vCPUs (Intel Xeon), summing to 3.0 min.", "r²SCAN relaxation, 3 runs (72 atoms): from 2.0 min (24 k-points, 2 steps) to 5.4 min (9 k-points, 12 steps) on 16 vCPUs (Intel Xeon), summing to 10 min.", "r²SCAN single point with band energies, 2 runs (72 atoms, 9 k-points): 2.2 min (bands at 16 k-points) and 3.5 min (bands at 34 k-points) on 16 vCPUs (Intel Xeon).", "r²SCAN+SOC single point with band energies (72 atoms, 9 k-points, bands at 15 k-points): 8.5 min on 16 vCPUs (Intel Xeon).", "Together these used 7.4 vCPU-hours."]}}